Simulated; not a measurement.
{"formula": "TaAu4Zn5", "space_group": "P4/mmm", "property": "plasma frequency and Fermi velocity", "method": {"name": "r²SCAN", "program": "The DFT code and BoltzTraP2 26.3.1", "known_error": "In our tests on 28 metals, its plasma frequencies missed the measured ones by 13% in the median and were mostly too high, most of all in the magnets Fe and FeSn, at 1.7 and 2.6 times the measured."}, "notes": ["BoltzTraP2 interpolated the bands from 816 irreducible k-points. The sums over the Fermi surface are at 300 K, without spin–orbit coupling. The plasma frequency is Drude's, unscreened. All electrons are taken to have one mean free path λ, which isn't calculated. Correlations that make electrons heavier are left out."], "structure": {"cell": {"a": 2.935, "c": 18.16}, "sites": [["Ta", "1a", 0, 0, 0], ["Au", "2g", 0, 0, 0.2032], ["Au", "2g", 0, 0, 0.401], ["Zn", "1d", 0.5, 0.5, 0.5], ["Zn", "2h", 0.5, 0.5, 0.1046], ["Zn", "2h", 0.5, 0.5, 0.3015]], "relaxed_in": "r²SCAN", "starting_structure": "a calculated one from the Alexandria database"}, "values": {"plasma_frequency_eV": 6.3, "rms_fermi_velocity_1e5_m_per_s": 9.19, "resistivity_times_mean_free_path_1e-16_ohm_m2": 11.9, "lowest_plasma_frequency_eV": 5.7, "highest_plasma_frequency_eV": 6.58, "resistivity_times_mean_free_path_along_best_axis_1e-16_ohm_m2": 11.0, "resistivity_times_mean_free_path_along_worst_axis_1e-16_ohm_m2": 14.2}, "ground_state": {"method": "r²SCAN", "program": "dft", "energy_above_hull_meV_per_atom": 46, "magnetic_order": "none"}, "notes_on_the_results": {"notes": ["The plasma frequency is 6.58 eV in the ab plane and 5.70 along c, with a root mean square of 6.30. On their own k-mesh, these sums have 0.28 states per eV and atom at the Fermi level.", "The resistivity times λ is 11.0 × 10⁻¹⁶ Ω m² in the ab plane and 14.2 along c, with a harmonic mean of 11.9."]}, "run_times": {"this_property": ["r²SCAN single point with band energies (10 atoms, 507 k-points, bands at 63 k-points): 21 s on 4 vCPUs (AMD EPYC).", "r²SCAN single point with band energies, 7 runs (10 atoms, 507 k-points): from 11 s (bands at 155 k-points) to 19 s (bands at 320 k-points) on 16 vCPUs (AMD EPYC), summing to 1.9 min.", "BoltzTraP2, band interpolation and Boltzmann transport, 4 runs (10 atoms): from 11 s (7 bands, 63 irreducible k-points) to 18 s (9 bands, 816 irreducible k-points) on 4 vCPUs (AMD EPYC), summing to 62 s.", "Together these used 36 vCPU-minutes."]}}